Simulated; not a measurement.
{"formula": "As2O3", "space_group": "P2_1/c", "property": "effective masses", "method": {"name": "r²SCAN+rVV10 without spin–orbit coupling or phonons, as the bare bands' conductivity masses, averaged over each edge's carriers at 300 K", "program": "The DFT code and BoltzTraP2 26.3.1", "known_error": "In our tests against HSE06 with spin–orbit coupling, r²SCAN's mean masses were 8% off for the electrons of 12 semiconductors and 13% off for the holes of nine, which were mostly too light."}, "notes": ["A carrier's mass is the harmonic mean over directions.", "The distance to the next band is the least at one k-point, among the states within 0.1 eV of the edge.", "Coordinates of k are in the reciprocal axes of the conventional cell.", "The remaining notes are on the crystal's structure and ground state.", "A crystal with this formula and space group has been made, but this one began from another, predicted structure, and needn't have the same arrangement of atoms.", "The gap in r²SCAN+rVV10 is typically 20 to 30% too narrow, by our tests."], "structure": {"cell": {"a": 7.062, "b": 5.447, "c": 8.791, "beta": 116.1}, "sites": [["As", "4e", 0.0701, 0.2035, 0.1014], ["As", "4e", 0.431, 0.7097, 0.0447], ["O", "4e", 0.0677, 0.086, 0.9057], ["O", "4e", 0.1667, 0.6099, 0.9878], ["O", "4e", 0.4543, 0.5836, 0.8594]], "relaxed_in": "r²SCAN+rVV10", "starting_structure": "a calculated one from the Alexandria database"}, "values": {"electron_mass_mₑ": 1.4, "electron_masses_by_direction_mₑ": {"at 8° from c": 0.97, "along b": 1.0, "at 8° from the normal to the bc plane": 9.0}, "electron_density_of_states_mass_mₑ": 3.0, "effective_density_of_conduction_states_at_300_K_per_cm3": 1.3e+20, "conduction_bottom_at": "near k = (0, 0.33, 0)", "distance_to_the_next_conduction_band_eV": 0.15, "hole_mass_mₑ": 2.5, "hole_masses_by_direction_mₑ": {"normal to the ab plane": 2.2, "along b": 2.3, "along a": 3.1}, "hole_density_of_states_mass_mₑ": 2.3, "effective_density_of_valence_states_at_300_K_per_cm3": 9e+19, "valence_top_at": "zone-boundary point k = (0.5, 0, 0)", "distance_to_the_next_valence_band_eV": 0.01}, "ground_state": {"method": "r²SCAN+rVV10", "program": "dft", "energy_above_hull_meV_per_atom": 102, "magnetic_order": "none"}, "notes_on_the_results": {"notes": ["The remaining notes are on the crystal's structure and ground state.", "The crystal lies 102 meV per atom above another structure of this formula, a measured one (COD 9009693) in space group P2_1/c too, whose strongest bonds, judged by their lengths, form layers."]}, "run_times": {"this_property": ["r²SCAN+rVV10 single point with band energies, 6 runs (20 atoms, 36 k-points): from 10 s (bands at 77 k-points) to 36 s (bands at 266 k-points) on 16 vCPUs, summing to 1.9 min.", "r²SCAN+rVV10 single point with band energies (20 atoms, 36 k-points, bands at 1 k-point): 19 s on 4 vCPUs (Intel Xeon).", "BoltzTraP2, band interpolation and Boltzmann transport (20 atoms, 6 bands, 651 irreducible k-points): 41 s on 4 vCPUs (AMD EPYC).", "Together these used 35 vCPU-minutes."]}}